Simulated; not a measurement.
{"formula": "LaMn2PN", "space_group": "Cmcm", "property": "altermagnetism and spin splitting", "method": {"name": "r²SCAN", "program": "dft", "known_error": "Its classing of a given order agreed with a second analysis for all 137 antiferromagnets in our tests, so it is as sure as the calculated order and structure."}, "notes": ["In the calculated order, spins are opposed in all of the Mn–Mn pairs at 2.80 Å and in none at 2.82 Å. The real crystal's pattern can be another.", "The remaining notes are on the crystal's structure and ground state.", "r²SCAN can give a metal moments that are too large, or that the real one lacks, and can choose the wrong order.", "r²SCAN's large moments on Mn made several metals' volumes over 5% too large in our tests."], "values": {"is_altermagnet": false, "largest_spin_moment_within_a_sphere_μB": 3.05, "best_other_order_less_best_altermagnet_meV_per_magnetic_atom": -83}, "structure": {"cell": {"a": 3.76, "b": 11.422, "c": 7.245}, "sites": [["La", "4c", 0, 0.4588, 0.25], ["Mn", "8f", 0, 0.1654, 0.0571], ["P", "4c", 0, 0.7361, 0.25], ["N", "4a", 0, 0, 0]], "relaxed_in": "r²SCAN", "starting_structure": "a calculated one from the Alexandria database"}, "ground_state": {"method": "r²SCAN", "program": "dft", "energy_above_hull_meV_per_atom": 0, "magnetic_order": "antiferromagnetic"}, "notes_on_the_results": {"notes": ["It isn't an altermagnet, since a translation takes one spin's atoms to the other's, which makes the two spins' bands the same at every k-point. Of the orders that were searched, the best altermagnet lies 83 meV per Mn higher. That compares the best order of each sort on the structure and k-points of the search's rougher runs, and so leaves out what each gains by relaxing."]}}